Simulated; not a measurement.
{"material": "amorphous Ga₀.₈Mg₀.₂O₁.₀₂N₀.₂₅ on 4H-SiC", "family": "amorphous insulators on GaN and silicon carbide", "design": {"channel": "4H-SiC", "host": "Ga", "guest": "Mg", "share": 0.2, "nitrogen": 0.2}, "what": "one periodic stack of amorphous Ga₀.₈Mg₀.₂O₁.₀₂N₀.₂₅ and 4H-SiC(0001), with two interfaces", "formula": "Ga44Mg11C120H24N16O65Si120", "method": "Quenched from the melt with the learned potential PET-MAD, and partly relaxed in r²SCAN with the channel's inner planes held. The barriers use this stack's line-up, HSE06 edges for the channel, and dielectric-dependent PBE0 edges for the vibrating glass. The channel is two mirrored halves, whose backs are capped with hydrogen and face each other across a gap.", "check_against_measurements": {"summary": "Barriers for holes were compared with 18 photoemission values from three groups, mostly of simple oxides on GaN. A change of insulator within one group's values was 0.63 eV off, against 1.03 eV for predicting no change, but among the metal oxides alone it was hardly better than predicting no change. Barriers for electrons failed the same check (1.6 eV off, no better than no change), and oxynitrides, the interface's own dipole and the other properties are unchecked.", "properties": {"barrier for holes": {"bar": "missed, with an error in a change of 0.63 eV, where 0.5 was allowed and predicting no change gives 1.03", "least_change_taken_as_resolved": "0.65 eV"}}, "failed": {"barrier for electrons": "an error in a change of 1.63 eV, against a bar of 0.50 and 1.60 for predicting no change"}}, "known_limit": "Against 12 measured cases on GaN and SiC, ten of this method's conduction edges were within about 0.8 eV, as often high as low. MgO's was about 3 eV too low, and that of an oxide of Al and Ti 1.5 eV too high. So a change in the barrier for electrons between insulators was no better than predicting none.", "caveats": ["By our own rule, a cell is partly crystallised if its cations' strongest Bragg peak is over half a perfect crystal's. Glassy ones have 0.15 to 0.4 of it, and some lie between.", "The hybrid's gaps of these glasses can miss those of real films by about 2 eV either way. Silica's is 9.9 eV against a measured 8.9 (Afanas'ev and Stesmans, 2000), and MgO's barriers on GaN are 2.3 eV for holes and 0.1 for electrons, against a measured 1.2 and 2.8 (Supardan and colleagues, 2019)."], "quench_ps": 14.1, "partly_crystallised": false, "strongest_bragg_peak_of_the_cations": 0.308, "barriers_ev": {"electrons": -1.145, "holes": 1.988}, "r2scan_gap_at_one_k_point_ev": 1.535, "largest_force_left_ev_angstrom": 0.05, "structure_from_learned_potential": {"lattice_angstrom": [[9.228, 5.328, 0.0], [-9.228, 5.328, 0.0], [0.0, 0.0, 45.932]], "sites_fractional": [["Si", 0.9961, 0.5004, 0.5955], ["Si", 0.1698, 0.8402, 0.5977], ["Si", 0.0033, 0.0055, 0.5985], ["Si", 0.1679, 0.3372, 0.5967], ["Si", 0.3324, 0.6693, 0.5941], ["Si", 0.3321, 0.1692, 0.5971], ["Si", 0.4999, 0.5018, 0.5969], ["Si", 0.6701, 0.8378, 0.5959], ["Si", 0.5, 0.0024, 0.5964], ["Si", 0.6655, 0.3356, 0.5962], ["Si", 0.8344, 0.6706, 0.5979], ["Si", 0.8322, 0.1694, 0.5958], ["C", 0.1641, 0.6693, 0.5833], ["C", 0.3338, 0.0034, 0.5829], ["C", 0.1668, 0.17, 0.5833], ["C", 0.334, 0.502, 0.5826], ["C", 0.5017, 0.8356, 0.5823], ["C", 0.4989, 0.3358, 0.5836], ["C", 0.6669, 0.6684, 0.5833], ["C", 0.8358, 0.0041, 0.5832], ["C", 0.6669, 0.1692, 0.5823], ["C", 0.8323, 0.5035, 0.5828], ["C", 0.0018, 0.8376, 0.5841], ["C", 0.9998, 0.3354, 0.5829], ["Si", 0.1658, 0.6674, 0.5418], ["Si", 0.3331, 0.0006, 0.542], ["Si", 0.1663, 0.1667, 0.5422], ["Si", 0.3337, 0.4999, 0.5416], ["Si", 0.5007, 0.8339, 0.5415], ["Si", 0.4996, 0.3337, 0.5421], ["Si", 0.6666, 0.6667, 0.5421], ["Si", 0.8339, 0.0007, 0.542], ["Si", 0.6666, 0.1669, 0.5416], ["Si", 0.8331, 0.5009, 0.5418], ["Si", 0.0005, 0.8344, 0.5426], ["Si", 0.9997, 0.3333, 0.5417], ["C", 0.1667, 0.5, 0.5282], ["C", 0.3333, 0.8333, 0.5282], ["C", 0.1667, 1.0, 0.5282], ["C", 0.3333, 0.3333, 0.5282], ["C", 0.5, 0.6667, 0.5282], ["C", 0.5, 0.1667, 0.5282], ["C", 0.6667, 0.5, 0.5282], ["C", 0.8333, 0.8333, 0.5282], ["C", 0.6667, 1.0, 0.5282], ["C", 0.8333, 0.3333, 0.5282], ["C", 0.0, 0.6667, 0.5282], ["C", 0.0, 0.1667, 0.5282], ["Si", 0.1667, 0.5, 0.487], ["Si", 0.3333, 0.8333, 0.487], ["Si", 0.1667, 1.0, 0.487], ["Si", 0.3333, 0.3333, 0.487], ["Si", 0.5, 0.6667, 0.487], ["Si", 0.5, 0.1667, 0.487], ["Si", 0.6667, 0.5, 0.487], ["Si", 0.8333, 0.8333, 0.487], ["Si", 0.6667, 1.0, 0.487], ["Si", 0.8333, 0.3333, 0.487], ["Si", 0.0, 0.6667, 0.487], ["Si", 0.0, 0.1667, 0.487], ["C", 0.1667, 0.6667, 0.4733], ["C", 0.3333, 0.0, 0.4733], ["C", 0.1667, 0.1667, 0.4733], ["C", 0.3333, 0.5, 0.4733], ["C", 0.5, 0.8333, 0.4733], ["C", 0.5, 0.3333, 0.4733], ["C", 0.6667, 0.6667, 0.4733], ["C", 0.8333, 0.0, 0.4733], ["C", 0.6667, 0.1667, 0.4733], ["C", 0.8333, 0.5, 0.4733], ["C", 0.0, 0.8333, 0.4733], ["C", 0.0, 0.3333, 0.4733], ["Si", 0.1667, 0.6667, 0.4322], ["Si", 0.3333, 0.0, 0.4322], ["Si", 0.1667, 0.1667, 0.4322], ["Si", 0.3333, 0.5, 0.4322], ["Si", 0.5, 0.8333, 0.4322], ["Si", 0.5, 0.3333, 0.4322], ["Si", 0.6667, 0.6667, 0.4322], ["Si", 0.8333, 0.0, 0.4322], ["Si", 0.6667, 0.1667, 0.4322], ["Si", 0.8333, 0.5, 0.4322], ["Si", 0.0, 0.8333, 0.4322], ["Si", 0.0, 0.3333, 0.4322], ["C", 1.0, 0.5, 0.4186], ["C", 0.1667, 0.8333, 0.4186], ["C", 0.0, 0.0, 0.4186], ["C", 0.1667, 0.3333, 0.4186], ["C", 0.3333, 0.6667, 0.4186], ["C", 0.3333, 0.1667, 0.4186], ["C", 0.5, 0.5, 0.4186], ["C", 0.6667, 0.8333, 0.4186], ["C", 0.5, 1.0, 0.4186], ["C", 0.6667, 0.3333, 0.4186], ["C", 0.8333, 0.6667, 0.4186], ["C", 0.8333, 0.1667, 0.4186], ["Si", 1.0, 0.5, 0.3774], ["Si", 0.1667, 0.8333, 0.3774], ["Si", 0.0, 0.0, 0.3774], ["Si", 0.1667, 0.3333, 0.3774], ["Si", 0.3333, 0.6667, 0.3774], ["Si", 0.3333, 0.1667, 0.3774], ["Si", 0.5, 0.5, 0.3774], ["Si", 0.6667, 0.8333, 0.3774], ["Si", 0.5, 1.0, 0.3774], ["Si", 0.6667, 0.3333, 0.3774], ["Si", 0.8333, 0.6667, 0.3774], ["Si", 0.8333, 0.1667, 0.3774], ["C", 0.1667, 0.6667, 0.3636], ["C", 0.3333, 0.0, 0.3636], ["C", 0.1667, 0.1667, 0.3636], ["C", 0.3333, 0.5, 0.3636], ["C", 0.5, 0.8333, 0.3636], ["C", 0.5, 0.3333, 0.3636], ["C", 0.6667, 0.6667, 0.3636], ["C", 0.8333, 0.0, 0.3636], ["C", 0.6667, 0.1667, 0.3636], ["C", 0.8333, 0.5, 0.3636], ["C", 0.0, 0.8333, 0.3636], ["C", 0.0, 0.3333, 0.3636], ["H", 0.1667, 0.6667, 0.3403], ["H", 0.3333, 0.0, 0.3403], ["H", 0.1667, 0.1667, 0.3403], ["H", 0.3333, 0.5, 0.3403], ["H", 0.5, 0.8333, 0.3403], ["H", 0.5, 0.3333, 0.3403], ["H", 0.6667, 0.6667, 0.3403], ["H", 0.8333, 0.0, 0.3403], ["H", 0.6667, 0.1667, 0.3403], ["H", 0.8333, 0.5, 0.3403], ["H", 0.0, 0.8333, 0.3403], ["H", 0.0, 0.3333, 0.3403], ["Si", 0.0019, 0.5007, 0.0004], ["Si", 0.1628, 0.831, 0.9999], ["Si", 0.0004, 0.0012, 0.0], ["Si", 0.167, 0.3347, 0.9989], ["Si", 0.3313, 0.6695, 0.9997], ["Si", 0.3346, 0.1714, 0.9991], ["Si", 0.4989, 0.502, 0.0006], ["Si", 0.6694, 0.8347, 0.9991], ["Si", 0.501, 0.9993, 0.9991], ["Si", 0.668, 0.3338, 0.0005], ["Si", 0.8324, 0.6659, 0.0004], ["Si", 0.8362, 0.1677, 0.9985], ["C", 0.1664, 0.6678, 0.0142], ["C", 0.3328, 0.001, 0.012], ["C", 0.1672, 0.1683, 0.0132], ["C", 0.3322, 0.5022, 0.0133], ["C", 0.5007, 0.8332, 0.013], ["C", 0.5007, 0.3354, 0.0138], ["C", 0.6664, 0.6674, 0.0136], ["C", 0.8341, 0.0009, 0.0134], ["C", 0.6673, 0.1659, 0.0133], ["C", 0.8349, 0.5007, 0.0138], ["C", 0.9987, 0.834, 0.0139], ["C", 0.0011, 0.3339, 0.0134], ["Si", 0.1666, 0.6668, 0.055], ["Si", 0.3334, 0.0004, 0.0541], ["Si", 0.1667, 0.1671, 0.0545], ["Si", 0.3328, 0.5003, 0.0546], ["Si", 0.5003, 0.8334, 0.0544], ["Si", 0.5, 0.3335, 0.0548], ["Si", 0.6666, 0.667, 0.0548], ["Si", 0.8333, 0.0003, 0.0545], ["Si", 0.6669, 0.1663, 0.0544], ["Si", 0.8337, 0.5, 0.0549], ["Si", 0.9997, 0.8335, 0.0548], ["Si", 0.0001, 0.3331, 0.0545], ["C", 0.1667, 0.5, 0.0684], ["C", 0.3333, 0.8333, 0.0684], ["C", 0.1667, 1.0, 0.0684], ["C", 0.3333, 0.3333, 0.0684], ["C", 0.5, 0.6667, 0.0684], ["C", 0.5, 0.1667, 0.0684], ["C", 0.6667, 0.5, 0.0684], ["C", 0.8333, 0.8333, 0.0684], ["C", 0.6667, 1.0, 0.0684], ["C", 0.8333, 0.3333, 0.0684], ["C", 0.0, 0.6667, 0.0684], ["C", 0.0, 0.1667, 0.0684], ["Si", 0.1667, 0.5, 0.1096], ["Si", 0.3333, 0.8333, 0.1096], ["Si", 0.1667, 1.0, 0.1096], ["Si", 0.3333, 0.3333, 0.1096], ["Si", 0.5, 0.6667, 0.1096], ["Si", 0.5, 0.1667, 0.1096], ["Si", 0.6667, 0.5, 0.1096], ["Si", 0.8333, 0.8333, 0.1096], ["Si", 0.6667, 1.0, 0.1096], ["Si", 0.8333, 0.3333, 0.1096], ["Si", 0.0, 0.6667, 0.1096], ["Si", 0.0, 0.1667, 0.1096], ["C", 0.1667, 0.6667, 0.1234], ["C", 0.3333, 0.0, 0.1234], ["C", 0.1667, 0.1667, 0.1234], ["C", 0.3333, 0.5, 0.1234], ["C", 0.5, 0.8333, 0.1234], ["C", 0.5, 0.3333, 0.1234], ["C", 0.6667, 0.6667, 0.1234], ["C", 0.8333, 0.0, 0.1234], ["C", 0.6667, 0.1667, 0.1234], ["C", 0.8333, 0.5, 0.1234], ["C", 0.0, 0.8333, 0.1234], ["C", 0.0, 0.3333, 0.1234], ["Si", 0.1667, 0.6667, 0.1645], ["Si", 0.3333, 0.0, 0.1645], ["Si", 0.1667, 0.1667, 0.1645], ["Si", 0.3333, 0.5, 0.1645], ["Si", 0.5, 0.8333, 0.1645], ["Si", 0.5, 0.3333, 0.1645], ["Si", 0.6667, 0.6667, 0.1645], ["Si", 0.8333, 0.0, 0.1645], ["Si", 0.6667, 0.1667, 0.1645], ["Si", 0.8333, 0.5, 0.1645], ["Si", 0.0, 0.8333, 0.1645], ["Si", 0.0, 0.3333, 0.1645], ["C", 1.0, 0.5, 0.178], ["C", 0.1667, 0.8333, 0.178], ["C", 0.0, 0.0, 0.178], ["C", 0.1667, 0.3333, 0.178], ["C", 0.3333, 0.6667, 0.178], ["C", 0.3333, 0.1667, 0.178], ["C", 0.5, 0.5, 0.178], ["C", 0.6667, 0.8333, 0.178], ["C", 0.5, 1.0, 0.178], ["C", 0.6667, 0.3333, 0.178], ["C", 0.8333, 0.6667, 0.178], ["C", 0.8333, 0.1667, 0.178], ["Si", 1.0, 0.5, 0.2193], ["Si", 0.1667, 0.8333, 0.2193], ["Si", 0.0, 0.0, 0.2193], ["Si", 0.1667, 0.3333, 0.2193], ["Si", 0.3333, 0.6667, 0.2193], ["Si", 0.3333, 0.1667, 0.2193], ["Si", 0.5, 0.5, 0.2193], ["Si", 0.6667, 0.8333, 0.2193], ["Si", 0.5, 1.0, 0.2193], ["Si", 0.6667, 0.3333, 0.2193], ["Si", 0.8333, 0.6667, 0.2193], ["Si", 0.8333, 0.1667, 0.2193], ["C", 0.1667, 0.6667, 0.233], ["C", 0.3333, 0.0, 0.233], ["C", 0.1667, 0.1667, 0.233], ["C", 0.3333, 0.5, 0.233], ["C", 0.5, 0.8333, 0.233], ["C", 0.5, 0.3333, 0.233], ["C", 0.6667, 0.6667, 0.233], ["C", 0.8333, 0.0, 0.233], ["C", 0.6667, 0.1667, 0.233], ["C", 0.8333, 0.5, 0.233], ["C", 0.0, 0.8333, 0.233], ["C", 0.0, 0.3333, 0.233], ["H", 0.1667, 0.6667, 0.2563], ["H", 0.3333, 0.0, 0.2563], ["H", 0.1667, 0.1667, 0.2563], ["H", 0.3333, 0.5, 0.2563], ["H", 0.5, 0.8333, 0.2563], ["H", 0.5, 0.3333, 0.2563], ["H", 0.6667, 0.6667, 0.2563], ["H", 0.8333, 0.0, 0.2563], ["H", 0.6667, 0.1667, 0.2563], ["H", 0.8333, 0.5, 0.2563], ["H", 0.0, 0.8333, 0.2563], ["H", 0.0, 0.3333, 0.2563], ["Ga", 0.3561, 0.026, 0.6504], ["Ga", 0.6, 0.2729, 0.8286], ["Ga", 0.6524, 0.6868, 0.9345], ["O", 0.018, 0.4802, 0.8577], ["Ga", 0.0898, 0.1844, 0.6551], ["O", 0.2199, 0.4703, 0.7336], ["O", 0.495, 0.5139, 0.6334], ["O", 0.4872, 0.2224, 0.9094], ["O", 0.4261, 0.0911, 0.6885], ["O", 0.5102, 0.9973, 0.9633], ["N", 0.8425, 0.1689, 0.9612], ["O", 0.3068, 0.2995, 0.6888], ["O", 0.9463, 0.1791, 0.8458], ["Ga", 0.9877, 0.3299, 0.9373], ["Ga", 0.8485, 0.8379, 0.6528], ["Ga", 0.0473, 0.6594, 0.8456], ["Ga", 0.6546, 0.7934, 0.8303], ["O", 0.2264, 0.3911, 0.8492], ["O", 0.3271, 0.666, 0.6299], ["O", 0.0367, 0.4305, 0.7919], ["Ga", 0.469, 0.8485, 0.9334], ["N", 0.0001, 0.0087, 0.6361], ["Ga", 0.346, 0.643, 0.7114], ["N", 0.6478, 0.5183, 0.9162], ["Ga", 0.6873, 0.18, 0.9432], ["O", 0.497, 0.7003, 0.9196], ["O", 0.0254, 0.2009, 0.9125], ["O", 0.3569, 0.8239, 0.7224], ["Ga", 0.0243, 0.9605, 0.717], ["O", 0.8838, 0.3577, 0.7432], ["O", 0.835, 0.8279, 0.9181], ["O", 0.1857, 0.6251, 0.6891], ["O", 0.1537, 0.4904, 0.917], ["O", 0.6715, 0.341, 0.6314], ["Ga", 0.0821, 0.4936, 0.754], ["Ga", 0.1437, 0.6557, 0.9383], ["Ga", 0.1714, 0.2864, 0.7182], ["N", 0.6886, 0.2204, 0.858], ["O", 0.1418, 0.9852, 0.9182], ["Mg", 0.8513, 0.0079, 0.9367], ["O", 0.4399, 0.0944, 0.816], ["Mg", 0.3349, 0.5166, 0.9389], ["Ga", 0.4836, 0.4641, 0.674], ["O", 0.6789, 0.8363, 0.9634], ["O", 0.0592, 0.8083, 0.8681], ["N", 0.6736, 0.843, 0.6342], ["O", 0.9278, 0.6151, 0.7016], ["O", 0.8022, 0.3007, 0.6875], ["Ga", 0.9008, 0.9797, 0.7688], ["N", 0.4142, 0.2803, 0.7478], ["N", 0.6675, 0.3337, 0.9631], ["O", 0.5337, 0.7075, 0.7387], ["O", 0.0044, 0.9996, 0.9639], ["Ga", 0.1336, 0.7372, 0.7113], ["Ga", 0.6502, 0.8174, 0.706], ["O", 0.8316, 0.6653, 0.9646], ["N", 0.8322, 0.8328, 0.6953], ["O", 0.1893, 0.8455, 0.6339], ["O", 0.7884, 0.0261, 0.7449], ["O", 0.1453, 0.9078, 0.7012], ["O", 0.4687, 0.8524, 0.7856], ["O", 0.9891, 0.4944, 0.6319], ["O", 0.3209, 0.6746, 0.9636], ["O", 0.4937, 0.5013, 0.9643], ["Ga", 0.4925, 0.6892, 0.6465], ["O", 0.9661, 0.7234, 0.8142], ["N", 0.7041, 0.4028, 0.7977], ["O", 0.3693, 0.9967, 0.8693], ["O", 0.9192, 0.823, 0.7502], ["Mg", 0.4099, 0.8931, 0.8283], ["Ga", 0.334, 0.1212, 0.8453], ["Ga", 0.7588, 0.1101, 0.8394], ["Mg", 0.3549, 0.9109, 0.7613], ["O", 0.5985, 0.403, 0.6913], ["O", 0.6117, 0.024, 0.9135], ["Ga", 0.1625, 0.3561, 0.8896], ["Mg", 0.7551, 0.5904, 0.8238], ["Ga", 0.8231, 0.3437, 0.6493], ["O", 0.3404, 0.1946, 0.9634], ["O", 0.1709, 0.3427, 0.6322], ["N", 0.4998, 0.0009, 0.6332], ["N", 0.5339, 0.6041, 0.8113], ["Ga", 0.0948, 0.1865, 0.8263], ["O", 0.1705, 0.3383, 0.9631], ["O", 0.2267, 0.7106, 0.8285], ["N", 0.8295, 0.3451, 0.9163], ["O", 0.2226, 0.9688, 0.7738], ["O", 0.7191, 0.8674, 0.7908], ["O", 0.0219, 0.2077, 0.6901], ["O", 0.9801, 0.6643, 0.9198], ["Ga", 0.6478, 0.0124, 0.7712], ["O", 0.5532, 0.0828, 0.7466], ["O", 0.1468, 0.0723, 0.8496], ["Ga", 0.8376, 0.3427, 0.7852], ["Ga", 0.6578, 0.0046, 0.6507], ["O", 0.3265, 0.3622, 0.908], ["Ga", 0.9937, 0.8907, 0.8362], ["O", 0.2572, 0.276, 0.801], ["Ga", 0.2135, 0.9008, 0.8957], ["O", 0.7528, 0.1541, 0.7985], ["Ga", 0.3939, 0.4238, 0.827], ["N", 0.472, 0.3295, 0.8496], ["Ga", 0.8421, 0.3922, 0.8768], ["Ga", 0.5094, 0.002, 0.7094], ["O", 0.1135, 0.6786, 0.7513], ["Ga", 0.5121, 0.341, 0.9452], ["O", 0.141, 0.8102, 0.9646], ["Ga", 0.7965, 0.4274, 0.713], ["O", 0.7298, 0.5121, 0.7414], ["Mg", 0.1587, 0.6569, 0.6498], ["N", 0.0905, 0.1218, 0.743], ["O", 0.6029, 0.9216, 0.8432], ["O", 0.8247, 0.1757, 0.6328], ["Ga", 0.5009, 0.3877, 0.8899], ["O", 0.0081, 0.5023, 0.9642], ["Mg", 0.839, 0.1628, 0.711], ["Ga", 0.5522, 0.1166, 0.8882], ["N", 0.487, 0.6409, 0.6853], ["Mg", 0.8446, 0.6955, 0.8879], ["Mg", 0.1779, 0.17, 0.9362], ["Ga", 0.5331, 0.7142, 0.7782], ["Ga", 0.8181, 0.6836, 0.7206], ["Ga", 0.5858, 0.3796, 0.766], ["O", 0.2895, 0.802, 0.9151], ["O", 0.3272, 0.164, 0.6328], ["Mg", 0.1518, 0.5013, 0.828], ["Ga", 0.8089, 0.4955, 0.9363], ["O", 0.8097, 0.5366, 0.8603], ["N", 0.6566, 0.987, 0.6912], ["O", 0.0018, 0.0109, 0.8031], ["Mg", 0.0485, 0.787, 0.7763], ["Ga", 0.247, 0.149, 0.7692], ["Ga", 0.9959, 0.8347, 0.9415], ["O", 0.7998, 0.7833, 0.849], ["O", 0.8349, 0.6797, 0.6333], ["Ga", 0.4346, 0.2454, 0.7089]]}, "structure_after_r2scan": {"lattice_angstrom": [[9.228, 5.328, 0.0], [-9.228, 5.328, 0.0], [0.0, 0.0, 45.932]], "sites_fractional": [["Si", 0.9954, 0.4974, 0.5955], ["Si", 0.1691, 0.8372, 0.5978], ["Si", 0.0016, 0.0017, 0.5984], ["Si", 0.167, 0.3346, 0.5969], ["Si", 0.3323, 0.6667, 0.5944], ["Si", 0.3318, 0.1666, 0.5973], ["Si", 0.4995, 0.4982, 0.5967], ["Si", 0.669, 0.8344, 0.5959], ["Si", 0.4995, 0.9999, 0.5966], ["Si", 0.6652, 0.3332, 0.5963], ["Si", 0.8336, 0.6671, 0.5979], ["Si", 0.8317, 0.1666, 0.5956], ["C", 0.164, 0.6667, 0.5835], ["C", 0.3332, 0.001, 0.583], ["C", 0.1664, 0.1676, 0.5836], ["C", 0.3337, 0.4997, 0.5828], ["C", 0.501, 0.8334, 0.5825], ["C", 0.4985, 0.3329, 0.5836], ["C", 0.6663, 0.6656, 0.5833], ["C", 0.8348, 0.0013, 0.5832], ["C", 0.6663, 0.1669, 0.5824], ["C", 0.8319, 0.501, 0.5828], ["C", 0.0011, 0.8346, 0.5842], ["C", 0.9993, 0.3329, 0.5829], ["Si", 0.1657, 0.6669, 0.5418], ["Si", 0.333, 0.0002, 0.542], ["Si", 0.1663, 0.1663, 0.5423], ["Si", 0.3336, 0.4995, 0.5417], ["Si", 0.5006, 0.8335, 0.5416], ["Si", 0.4996, 0.3332, 0.542], ["Si", 0.6665, 0.6662, 0.542], ["Si", 0.8337, 0.0002, 0.5419], ["Si", 0.6665, 0.1666, 0.5417], ["Si", 0.833, 0.5005, 0.5418], ["Si", 0.0005, 0.8338, 0.5425], ["Si", 0.9996, 0.3328, 0.5417], ["C", 0.1667, 0.5, 0.5282], ["C", 0.3333, 0.8333, 0.5282], ["C", 0.1667, 1.0, 0.5282], ["C", 0.3333, 0.3333, 0.5282], ["C", 0.5, 0.6667, 0.5282], ["C", 0.5, 0.1667, 0.5282], ["C", 0.6667, 0.5, 0.5282], ["C", 0.8333, 0.8333, 0.5282], ["C", 0.6667, 1.0, 0.5282], ["C", 0.8333, 0.3333, 0.5282], ["C", 0.0, 0.6667, 0.5282], ["C", 0.0, 0.1667, 0.5282], ["Si", 0.1667, 0.5, 0.487], ["Si", 0.3333, 0.8333, 0.487], ["Si", 0.1667, 1.0, 0.487], ["Si", 0.3333, 0.3333, 0.487], ["Si", 0.5, 0.6667, 0.487], ["Si", 0.5, 0.1667, 0.487], ["Si", 0.6667, 0.5, 0.487], ["Si", 0.8333, 0.8333, 0.487], ["Si", 0.6667, 1.0, 0.487], ["Si", 0.8333, 0.3333, 0.487], ["Si", 0.0, 0.6667, 0.487], ["Si", 0.0, 0.1667, 0.487], ["C", 0.1667, 0.6667, 0.4733], ["C", 0.3333, 0.0, 0.4733], ["C", 0.1667, 0.1667, 0.4733], ["C", 0.3333, 0.5, 0.4733], ["C", 0.5, 0.8333, 0.4733], ["C", 0.5, 0.3333, 0.4733], ["C", 0.6667, 0.6667, 0.4733], ["C", 0.8333, 0.0, 0.4733], ["C", 0.6667, 0.1667, 0.4733], ["C", 0.8333, 0.5, 0.4733], ["C", 0.0, 0.8333, 0.4733], ["C", 0.0, 0.3333, 0.4733], ["Si", 0.1667, 0.6667, 0.4322], ["Si", 0.3333, 0.0, 0.4322], ["Si", 0.1667, 0.1667, 0.4322], ["Si", 0.3333, 0.5, 0.4322], ["Si", 0.5, 0.8333, 0.4322], ["Si", 0.5, 0.3333, 0.4322], ["Si", 0.6667, 0.6667, 0.4322], ["Si", 0.8333, 0.0, 0.4322], ["Si", 0.6667, 0.1667, 0.4322], ["Si", 0.8333, 0.5, 0.4322], ["Si", 0.0, 0.8333, 0.4322], ["Si", 0.0, 0.3333, 0.4322], ["C", 1.0, 0.5, 0.4186], ["C", 0.1667, 0.8333, 0.4186], ["C", 0.0, 0.0, 0.4186], ["C", 0.1667, 0.3333, 0.4186], ["C", 0.3333, 0.6667, 0.4186], ["C", 0.3333, 0.1667, 0.4186], ["C", 0.5, 0.5, 0.4186], ["C", 0.6667, 0.8333, 0.4186], ["C", 0.5, 1.0, 0.4186], ["C", 0.6667, 0.3333, 0.4186], ["C", 0.8333, 0.6667, 0.4186], ["C", 0.8333, 0.1667, 0.4186], ["Si", 1.0, 0.5, 0.3774], ["Si", 0.1667, 0.8333, 0.3774], ["Si", 0.0, 0.0, 0.3774], ["Si", 0.1667, 0.3333, 0.3774], ["Si", 0.3333, 0.6667, 0.3774], ["Si", 0.3333, 0.1667, 0.3774], ["Si", 0.5, 0.5, 0.3774], ["Si", 0.6667, 0.8333, 0.3774], ["Si", 0.5, 1.0, 0.3774], ["Si", 0.6667, 0.3333, 0.3774], ["Si", 0.8333, 0.6667, 0.3774], ["Si", 0.8333, 0.1667, 0.3774], ["C", 0.1667, 0.6667, 0.3636], ["C", 0.3333, 0.0, 0.3636], ["C", 0.1667, 0.1667, 0.3636], ["C", 0.3333, 0.5, 0.3636], ["C", 0.5, 0.8333, 0.3636], ["C", 0.5, 0.3333, 0.3636], ["C", 0.6667, 0.6667, 0.3636], ["C", 0.8333, 0.0, 0.3636], ["C", 0.6667, 0.1667, 0.3636], ["C", 0.8333, 0.5, 0.3636], ["C", 0.0, 0.8333, 0.3636], ["C", 0.0, 0.3333, 0.3636], ["H", 0.1667, 0.6667, 0.3403], ["H", 0.3333, 0.0, 0.3403], ["H", 0.1667, 0.1667, 0.3403], ["H", 0.3333, 0.5, 0.3403], ["H", 0.5, 0.8333, 0.3403], ["H", 0.5, 0.3333, 0.3403], ["H", 0.6667, 0.6667, 0.3403], ["H", 0.8333, 0.0, 0.3403], ["H", 0.6667, 0.1667, 0.3403], ["H", 0.8333, 0.5, 0.3403], ["H", 0.0, 0.8333, 0.3403], ["H", 0.0, 0.3333, 0.3403], ["Si", 0.0015, 0.4993, 0.0007], ["Si", 0.1626, 0.8294, 0.0001], ["Si", 0.0003, 0.9994, 0.0002], ["Si", 0.1667, 0.333, 0.9992], ["Si", 0.3313, 0.668, 0.0001], ["Si", 0.3343, 0.1698, 0.9993], ["Si", 0.4991, 0.5005, 0.0008], ["Si", 0.6689, 0.833, 0.9995], ["Si", 0.5007, 0.9976, 0.9995], ["Si", 0.6679, 0.3322, 0.0008], ["Si", 0.832, 0.6646, 0.0006], ["Si", 0.8359, 0.1657, 0.999], ["C", 0.1663, 0.6664, 0.0143], ["C", 0.3326, 0.9996, 0.012], ["C", 0.167, 0.1667, 0.0133], ["C", 0.3324, 0.5007, 0.0133], ["C", 0.5006, 0.8319, 0.0132], ["C", 0.5006, 0.334, 0.0139], ["C", 0.6662, 0.666, 0.0137], ["C", 0.8341, 0.9993, 0.0135], ["C", 0.6671, 0.1646, 0.0134], ["C", 0.8347, 0.4996, 0.0139], ["C", 0.9986, 0.8326, 0.0139], ["C", 0.0009, 0.3327, 0.0135], ["Si", 0.1665, 0.6665, 0.055], ["Si", 0.3332, 0.0001, 0.0541], ["Si", 0.1666, 0.1667, 0.0545], ["Si", 0.3328, 0.5001, 0.0546], ["Si", 0.5002, 0.833, 0.0545], ["Si", 0.4999, 0.3333, 0.0548], ["Si", 0.6665, 0.6667, 0.0548], ["Si", 0.8333, 0.9999, 0.0546], ["Si", 0.6668, 0.166, 0.0545], ["Si", 0.8336, 0.4999, 0.0549], ["Si", 0.9996, 0.8332, 0.0548], ["Si", 0.0001, 0.3329, 0.0546], ["C", 0.1667, 0.5, 0.0684], ["C", 0.3333, 0.8333, 0.0684], ["C", 0.1667, 1.0, 0.0684], ["C", 0.3333, 0.3333, 0.0684], ["C", 0.5, 0.6667, 0.0684], ["C", 0.5, 0.1667, 0.0684], ["C", 0.6667, 0.5, 0.0684], ["C", 0.8333, 0.8333, 0.0684], ["C", 0.6667, 1.0, 0.0684], ["C", 0.8333, 0.3333, 0.0684], ["C", 0.0, 0.6667, 0.0684], ["C", 0.0, 0.1667, 0.0684], ["Si", 0.1667, 0.5, 0.1096], ["Si", 0.3333, 0.8333, 0.1096], ["Si", 0.1667, 1.0, 0.1096], ["Si", 0.3333, 0.3333, 0.1096], ["Si", 0.5, 0.6667, 0.1096], ["Si", 0.5, 0.1667, 0.1096], ["Si", 0.6667, 0.5, 0.1096], ["Si", 0.8333, 0.8333, 0.1096], ["Si", 0.6667, 1.0, 0.1096], ["Si", 0.8333, 0.3333, 0.1096], ["Si", 0.0, 0.6667, 0.1096], ["Si", 0.0, 0.1667, 0.1096], ["C", 0.1667, 0.6667, 0.1234], ["C", 0.3333, 0.0, 0.1234], ["C", 0.1667, 0.1667, 0.1234], ["C", 0.3333, 0.5, 0.1234], ["C", 0.5, 0.8333, 0.1234], ["C", 0.5, 0.3333, 0.1234], ["C", 0.6667, 0.6667, 0.1234], ["C", 0.8333, 0.0, 0.1234], ["C", 0.6667, 0.1667, 0.1234], ["C", 0.8333, 0.5, 0.1234], ["C", 0.0, 0.8333, 0.1234], ["C", 0.0, 0.3333, 0.1234], ["Si", 0.1667, 0.6667, 0.1645], ["Si", 0.3333, 0.0, 0.1645], ["Si", 0.1667, 0.1667, 0.1645], ["Si", 0.3333, 0.5, 0.1645], ["Si", 0.5, 0.8333, 0.1645], ["Si", 0.5, 0.3333, 0.1645], ["Si", 0.6667, 0.6667, 0.1645], ["Si", 0.8333, 0.0, 0.1645], ["Si", 0.6667, 0.1667, 0.1645], ["Si", 0.8333, 0.5, 0.1645], ["Si", 0.0, 0.8333, 0.1645], ["Si", 0.0, 0.3333, 0.1645], ["C", 1.0, 0.5, 0.178], ["C", 0.1667, 0.8333, 0.178], ["C", 0.0, 0.0, 0.178], ["C", 0.1667, 0.3333, 0.178], ["C", 0.3333, 0.6667, 0.178], ["C", 0.3333, 0.1667, 0.178], ["C", 0.5, 0.5, 0.178], ["C", 0.6667, 0.8333, 0.178], ["C", 0.5, 1.0, 0.178], ["C", 0.6667, 0.3333, 0.178], ["C", 0.8333, 0.6667, 0.178], ["C", 0.8333, 0.1667, 0.178], ["Si", 1.0, 0.5, 0.2193], ["Si", 0.1667, 0.8333, 0.2193], ["Si", 0.0, 0.0, 0.2193], ["Si", 0.1667, 0.3333, 0.2193], ["Si", 0.3333, 0.6667, 0.2193], ["Si", 0.3333, 0.1667, 0.2193], ["Si", 0.5, 0.5, 0.2193], ["Si", 0.6667, 0.8333, 0.2193], ["Si", 0.5, 1.0, 0.2193], ["Si", 0.6667, 0.3333, 0.2193], ["Si", 0.8333, 0.6667, 0.2193], ["Si", 0.8333, 0.1667, 0.2193], ["C", 0.1667, 0.6667, 0.233], ["C", 0.3333, 0.0, 0.233], ["C", 0.1667, 0.1667, 0.233], ["C", 0.3333, 0.5, 0.233], ["C", 0.5, 0.8333, 0.233], ["C", 0.5, 0.3333, 0.233], ["C", 0.6667, 0.6667, 0.233], ["C", 0.8333, 0.0, 0.233], ["C", 0.6667, 0.1667, 0.233], ["C", 0.8333, 0.5, 0.233], ["C", 0.0, 0.8333, 0.233], ["C", 0.0, 0.3333, 0.233], ["H", 0.1667, 0.6667, 0.2563], ["H", 0.3333, 0.0, 0.2563], ["H", 0.1667, 0.1667, 0.2563], ["H", 0.3333, 0.5, 0.2563], ["H", 0.5, 0.8333, 0.2563], ["H", 0.5, 0.3333, 0.2563], ["H", 0.6667, 0.6667, 0.2563], ["H", 0.8333, 0.0, 0.2563], ["H", 0.6667, 0.1667, 0.2563], ["H", 0.8333, 0.5, 0.2563], ["H", 0.0, 0.8333, 0.2563], ["H", 0.0, 0.3333, 0.2563], ["Ga", 0.3548, 0.022, 0.6503], ["Ga", 0.5998, 0.2623, 0.8289], ["Ga", 0.653, 0.6809, 0.9352], ["O", 0.0221, 0.4681, 0.8586], ["Ga", 0.072, 0.1779, 0.6541], ["O", 0.2168, 0.4591, 0.7335], ["O", 0.4949, 0.5074, 0.6335], ["O", 0.4889, 0.2168, 0.9095], ["O", 0.4234, 0.0825, 0.6888], ["O", 0.511, 0.9947, 0.9636], ["N", 0.8427, 0.1657, 0.9616], ["O", 0.3119, 0.2953, 0.6904], ["O", 0.9432, 0.1661, 0.8451], ["Ga", 0.9892, 0.3254, 0.938], ["Ga", 0.8458, 0.8308, 0.6526], ["Ga", 0.045, 0.6465, 0.8465], ["Ga", 0.6562, 0.7843, 0.8296], ["O", 0.2259, 0.3808, 0.849], ["O", 0.3284, 0.6631, 0.6304], ["O", 0.0337, 0.4191, 0.7913], ["Ga", 0.4706, 0.8436, 0.9344], ["N", 0.9961, 0.0022, 0.6361], ["Ga", 0.3433, 0.6294, 0.7105], ["N", 0.6486, 0.5126, 0.9162], ["Ga", 0.6879, 0.1761, 0.9436], ["O", 0.4972, 0.6948, 0.9203], ["O", 0.027, 0.1978, 0.9125], ["O", 0.3559, 0.8103, 0.7213], ["Ga", 0.0244, 0.9521, 0.7166], ["O", 0.8772, 0.3479, 0.7429], ["O", 0.8348, 0.8231, 0.9183], ["O", 0.1815, 0.6108, 0.6886], ["O", 0.1553, 0.4876, 0.9175], ["O", 0.6706, 0.3367, 0.6316], ["Ga", 0.0768, 0.4812, 0.7532], ["Ga", 0.1449, 0.6525, 0.939], ["Ga", 0.1705, 0.2757, 0.7183], ["N", 0.689, 0.2113, 0.8585], ["O", 0.1419, 0.9803, 0.9183], ["Mg", 0.8487, 0.0024, 0.937], ["O", 0.4388, 0.085, 0.8166], ["Mg", 0.3351, 0.5126, 0.9395], ["Ga", 0.4839, 0.4539, 0.6739], ["O", 0.6779, 0.8334, 0.9636], ["O", 0.0611, 0.8, 0.8683], ["N", 0.672, 0.837, 0.6344], ["O", 0.9259, 0.6059, 0.7019], ["O", 0.8034, 0.2939, 0.687], ["Ga", 0.9026, 0.971, 0.7686], ["N", 0.4167, 0.2698, 0.7487], ["N", 0.6683, 0.3307, 0.9633], ["O", 0.535, 0.6983, 0.7386], ["O", 0.0044, 0.9969, 0.964], ["Ga", 0.1316, 0.7244, 0.7109], ["Ga", 0.6483, 0.8077, 0.7057], ["O", 0.8296, 0.6631, 0.9646], ["N", 0.8313, 0.8245, 0.6954], ["O", 0.1886, 0.8409, 0.6341], ["O", 0.7924, 0.0231, 0.7455], ["O", 0.1451, 0.8967, 0.7019], ["O", 0.4675, 0.8403, 0.7853], ["O", 0.9883, 0.4902, 0.6319], ["O", 0.3209, 0.6717, 0.964], ["O", 0.4955, 0.4992, 0.9644], ["Ga", 0.4924, 0.6804, 0.6463], ["O", 0.9674, 0.7134, 0.8143], ["N", 0.7044, 0.3944, 0.7984], ["O", 0.3695, 0.9893, 0.87], ["O", 0.9194, 0.8139, 0.7505], ["Mg", 0.408, 0.8821, 0.8281], ["Ga", 0.3344, 0.1126, 0.846], ["Ga", 0.7559, 0.0997, 0.8392], ["Mg", 0.3508, 0.8929, 0.7605], ["O", 0.5998, 0.3932, 0.6918], ["O", 0.6134, 0.0179, 0.914], ["Ga", 0.1633, 0.3544, 0.8897], ["Mg", 0.758, 0.5808, 0.8245], ["Ga", 0.8224, 0.3383, 0.6489], ["O", 0.3405, 0.1931, 0.9635], ["O", 0.167, 0.3387, 0.6324], ["N", 0.4997, 0.9979, 0.6336], ["N", 0.5319, 0.5937, 0.8112], ["Ga", 0.0941, 0.1754, 0.8263], ["O", 0.1694, 0.3353, 0.9634], ["O", 0.2243, 0.6999, 0.8287], ["N", 0.8309, 0.3394, 0.9168], ["O", 0.2235, 0.956, 0.7738], ["O", 0.7198, 0.8568, 0.7904], ["O", 0.0188, 0.1961, 0.6908], ["O", 0.9807, 0.6601, 0.9202], ["Ga", 0.6462, 0.0018, 0.771], ["O", 0.5495, 0.068, 0.7462], ["O", 0.1467, 0.0628, 0.8496], ["Ga", 0.834, 0.3313, 0.7847], ["Ga", 0.6563, 0.9978, 0.6507], ["O", 0.3275, 0.3591, 0.9079], ["Ga", 0.995, 0.8801, 0.8362], ["O", 0.2572, 0.264, 0.8011], ["Ga", 0.2134, 0.8938, 0.8962], ["O", 0.7466, 0.1438, 0.7986], ["Ga", 0.3934, 0.4126, 0.8268], ["N", 0.4724, 0.3208, 0.8499], ["Ga", 0.8443, 0.3815, 0.8773], ["Ga", 0.5059, 0.9906, 0.7089], ["O", 0.1143, 0.6685, 0.7511], ["Ga", 0.513, 0.3373, 0.9455], ["O", 0.139, 0.8061, 0.9649], ["Ga", 0.7895, 0.4183, 0.7119], ["O", 0.7279, 0.5056, 0.7415], ["Mg", 0.1582, 0.6515, 0.6495], ["N", 0.0932, 0.1116, 0.743], ["O", 0.6018, 0.9104, 0.8426], ["O", 0.8258, 0.1705, 0.6329], ["Ga", 0.5006, 0.3808, 0.8901], ["O", 0.0068, 0.4991, 0.9644], ["Mg", 0.8354, 0.1554, 0.7113], ["Ga", 0.5523, 0.1084, 0.8886], ["N", 0.4874, 0.6313, 0.6851], ["Mg", 0.8471, 0.6894, 0.8885], ["Mg", 0.1768, 0.1648, 0.9365], ["Ga", 0.5336, 0.7039, 0.778], ["Ga", 0.8194, 0.6769, 0.7208], ["Ga", 0.5879, 0.3757, 0.7667], ["O", 0.2912, 0.7983, 0.916], ["O", 0.3278, 0.1609, 0.633], ["Mg", 0.1513, 0.4912, 0.8275], ["Ga", 0.8101, 0.4901, 0.9364], ["O", 0.8188, 0.5307, 0.8607], ["N", 0.655, 0.9776, 0.6911], ["O", 0.0025, 0.0003, 0.803], ["Mg", 0.0479, 0.7758, 0.7763], ["Ga", 0.2485, 0.1364, 0.7694], ["Ga", 0.9954, 0.8311, 0.9419], ["O", 0.7997, 0.7724, 0.8488], ["O", 0.8332, 0.6735, 0.6333], ["Ga", 0.4352, 0.237, 0.7097]]}, "definitions": "The barrier for holes is the channel's valence edge less the insulator's, and that for electrons is the insulator's conduction edge less the channel's. By our own rule, the glass's valence edge passes over one filled level for every 20 anions, which in oxides usually puts it 0.2 to 0.7 eV under the highest, and with nitrogen can put it further. Its conduction edge passes over up to as many empty levels that are spread over fewer than ten atoms.", "run_times": ["r²SCAN and HSE06 on the channel's crystal (8 atoms): 8 s on 16 vCPUs (Intel Xeon).", "melt, quench and vibrations of the glass with PET-MAD, 6 runs (125 atoms): 1,481 to 2,695 s each on 4 vCPUs (AMD EPYC, Intel Xeon).", "r²SCAN relaxation of the glass in the DFT code, 6 runs (125 atoms): 164 to 1,038 s each on 16 vCPUs (AMD EPYC, Intel Xeon).", "levels of the glass in the DFT code, once with HSE06 and twice with dielectric-dependent PBE0, 6 runs (125 atoms): 477 to 850 s each on 16 vCPUs (AMD EPYC, Intel Xeon).", "melt and quench of the insulator on the channel with PET-MAD, 10 runs (304 atoms): 759 to 2,053 s each on 16 vCPUs (AMD EPYC, Intel Xeon).", "r²SCAN relaxation of the stack in the DFT code, 10 runs (400 atoms): 301 to 910 s each on 16 vCPUs (AMD EPYC, Intel Xeon)."]}